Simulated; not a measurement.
{"material": "Tl(0001) on LiYF₄(112) (scheelite structure)", "family": "metal films on oxides and halides", "design": {"metal": "Tl(0001)", "substrate": "LiYF4(112)"}, "interface": "Tl(0001) on LiYF₄(112) (scheelite structure)", "metal_structure": "hcp", "model": "A clean film on a clean face, at 0 K. It is strained to a common cell with at least six of its atoms to a layer, and never to a smaller one or a multiple of that, even where the two lattices match, so it usually meets the face at many different sites. The work of adhesion is the work to part them, or twice the metal's surface energy if that is less. The contact angle follows from it by the Young–Dupré equation.", "method": "r²SCAN+rVV10 with PAW at 450 eV, in the DFT code. The learned potential PET-MAD searched for the face's reconstruction and the film's placing, and DFT relaxed the lowest that it found, with the ceramic's lower half held and the film's outer layers rigid. There is no dipole correction. Each material's crystal and surface energy, and an insulator's band edges, were calculated once beforehand, and aren't among this design's timed runs.", "check_against_measurements": {"summary": "The work of adhesion was compared with published wetting, mostly read at second hand (Harding 1970, Ogino 1973, Li 1992, Gladkikh 2015, and others). Nearly all is of liquid drops, whose works were divided by 0.78, the median ratio of the liquids' measured tensions to the calculated surface energies. On 46 pairs, changes were 0.73 J/m² off, against 0.84 for predicting none, but changes of substrate alone were no better than predicting none, and Fe, Co and Ni on silica came out about 1 J/m² too low. So the least change is supported only for a change of metal. A single contact angle, fitted to all pairs, does better, at 0.60. Pairs that reacted in the laboratory were left out, though some are allowed here, such as Ti on MgO. The angle was not scored, and the height and the barrier are unchecked. Three pairs that were found later, on Y₂O₃ and BaTiO₃, were missed by 0.4 to 0.6 J/m², and leave those figures nearly as they are. Only 16 of the listed crystals were compared, so the rest are unchecked, as are films of Sb, Bi and compounds.", "properties": {"work of adhesion": {"bar": "missed, with an error in a change of 0.73 J/m² where at most 0.45 was allowed, and 73% of signs right where 80% were needed", "least_change_taken_as_resolved": "0.8 J/m²"}}, "failed": {"a work of adhesion's change between two substrates": "an error in a change of 0.68 J/m², against a bar of 0.45 and 0.60 for predicting no change"}}, "work_of_adhesion_J_per_m2": 0.28, "work_to_part_J_per_m2": 0.28, "work_to_part_before_sides_relax_J_per_m2": 0.29, "work_to_part_by_PET_MAD_J_per_m2": 0.23, "given_back_as_sides_relax_J_per_m2": {"film": 0.0, "ceramic": 0.01}, "contact_angle_degrees": 113, "metal_surface_energy_J_per_m2": 0.47, "ceramic_surface_energy_mean_of_both_faces_J_per_m2": 0.75, "first_layer_above_highest_ceramic_atom_angstrom": 2.63, "first_layer_to_nearest_ceramic_atom": {"Tl–F": {"least_angstrom": 3.03, "mean_angstrom": 3.29, "film_atoms": 13, "film_atoms_near_the_least": 10, "near_means_within_angstrom": 0.35}, "Tl–Li": {"least_angstrom": 3.77, "mean_angstrom": 4.31, "film_atoms": 13, "film_atoms_near_the_least": 6, "near_means_within_angstrom": 0.35}, "Tl–Y": {"least_angstrom": 3.85, "mean_angstrom": 4.33, "film_atoms": 13, "film_atoms_near_the_least": 5, "near_means_within_angstrom": 0.35}}, "in_the_top_angstrom_of_a_cell_of_the_bare_face": "4 F", "area_angstrom2": 140.8, "film_principal_strains": [0.0544, -0.0258], "angle_as_laid_between_film_shortest_in_plane_bond_and_face_shortest_repeat_degrees": 9.1, "k_mesh": [3, 2, 1], "electron_barrier_with_HSE06_edges_eV": 3.44, "ceramic_HSE06_gap_on_its_mesh_eV": 10.41, "barrier_range_over_the_middle_atoms_eV": 0.48, "barrier_definition": "The bulk's HSE06 conduction edge, lined up on the electrostatic potential at the slab's middle atoms, less the slab's r²SCAN+rVV10 Fermi level. The range is the span of those atoms' line-ups. That span is between single sites of a thin, relaxed slab, and isn't the mean's error. In 173 test designs the innermost atoms alone moved the mean by at most about 0.25 eV.", "bulk_HSE06_and_r2SCAN_edges_seconds_on_16_CPUs": 134, "crystals": ["LiYF₄ is indexed in I41/a, with a = 5.135 Å, c = 10.692 Å, as DFT relaxed it. It started from the Crystallography Open Database's entry 2001129, which PET-MAD relaxed first."], "structure_relaxed_by_PET_MAD": {"cell_angstrom": [[-7.261, 6.462, 0.0], [-7.261, -12.925, 0.0], [0.0, 0.0, 30.268]], "elements": ["F", "F", "F", "F", "F", "F", "F", "F", "F", "F", "F", "F", "Li", "Li", "Li", "Li", "Li", "Li", "Y", "Y", "Y", "Y", "Y", "Y", "F", "F", "F", "F", "F", "F", "F", "F", "F", "F", "F", "F", "F", "F", "F", "F", "F", "F", "F", "F", "F", "F", "F", "F", "Li", "Li", "Li", "Li", "Li", "Li", "Y", "Y", "Y", "Y", "Y", "Y", "F", "F", "F", "F", "F", "F", "F", "F", "F", "F", "F", "F", "F", "F", "F", "F", "F", "F", "F", "F", "F", "F", "F", "F", "Li", "Li", "Li", "Li", "Li", "Li", "Y", "Y", "Y", "Y", "Y", "Y", "F", "F", "F", "F", "F", "F", "F", "F", "F", "F", "F", "F", "Tl", "Tl", "Tl", "Tl", "Tl", "Tl", "Tl", "Tl", "Tl", "Tl", "Tl", "Tl", "Tl", "Tl", "Tl", "Tl", "Tl", "Tl", "Tl", "Tl", "Tl", "Tl", "Tl", "Tl", "Tl", "Tl", "Tl", "Tl", "Tl", "Tl", "Tl", "Tl", "Tl", "Tl", "Tl", "Tl", "Tl", "Tl", "Tl", "Tl", "Tl", "Tl", "Tl", "Tl", "Tl", "Tl", "Tl", "Tl", "Tl", "Tl", "Tl", "Tl"], "positions_angstrom": [[-8.459, -5.653, 5.5], [-1.198, 0.809, 5.5], [-8.459, 0.809, 5.5], [-12.896, -5.433, 5.938], [-5.635, 1.029, 5.938], [-5.635, -5.433, 5.938], [-10.982, -1.295, 5.834], [-10.982, -7.757, 5.834], [-3.721, -1.295, 5.834], [-7.106, -8.415, 6.214], [-7.106, 4.51, 6.214], [-7.106, -1.952, 6.214], [-5.363, -7.232, 6.499], [-12.624, -7.232, 6.499], [-5.363, -0.77, 6.499], [-10.995, -4.193, 6.659], [-3.734, 2.269, 6.659], [-3.734, -4.193, 6.659], [-9.093, -0.933, 6.69], [-9.093, -7.395, 6.69], [-1.832, -0.933, 6.69], [-7.234, -4.217, 6.705], [-7.234, -10.68, 6.705], [-7.234, 2.245, 6.705], [-9.295, -3.234, 6.669], [-9.295, -9.696, 6.669], [-2.033, -3.234, 6.669], [-12.498, -3.502, 7.533], [-5.236, 2.961, 7.533], [-5.236, -3.502, 7.533], [-10.359, -5.683, 7.56], [-3.098, 0.779, 7.56], [-10.359, 0.779, 7.56], [-7.612, -6.054, 7.892], [-7.612, -12.516, 7.892], [-7.612, 0.409, 7.892], [-5.026, -7.472, 8.483], [-12.287, -7.472, 8.483], [-5.026, -1.01, 8.483], [-9.491, -1.293, 8.842], [-9.491, -7.755, 8.842], [-2.23, -1.293, 8.842], [-7.491, -3.393, 8.804], [-7.491, -9.855, 8.804], [-7.491, 3.07, 8.804], [-10.683, -3.844, 9.544], [-3.422, 2.619, 9.544], [-3.422, -3.844, 9.544], [-9.077, -2.888, 9.684], [-9.077, -9.35, 9.684], [-1.815, -2.888, 9.684], [-7.261, -6.119, 9.683], [-7.261, -12.582, 9.683], [-7.261, 0.343, 9.683], [-5.446, -9.35, 9.684], [-5.446, 3.574, 9.684], [-5.446, -2.888, 9.684], [-10.892, -6.119, 9.683], [-3.631, 0.343, 9.683], [-3.631, -6.119, 9.683], [-12.917, -5.157, 9.872], [-5.655, 1.306, 9.864], [-5.656, -5.158, 9.871], [-8.846, -5.632, 10.616], [-1.584, 0.829, 10.616], [-8.842, 0.834, 10.618], [-6.845, -7.711, 10.56], [-6.848, 5.215, 10.554], [-6.844, -1.246, 10.562], [-11.322, -1.531, 10.919], [-11.324, -7.993, 10.921], [-4.061, -1.532, 10.92], [-8.74, -2.97, 11.526], [-8.739, -9.429, 11.523], [-8.751, 3.5, 11.528], [-5.978, -9.782, 11.849], [-5.992, 3.14, 11.84], [-5.981, -3.322, 11.847], [-11.105, -5.498, 11.883], [-3.848, 0.956, 11.881], [-3.84, -5.495, 11.88], [-7.052, -12.262, 12.754], [-7.041, 0.661, 12.776], [-7.05, -5.802, 12.749], [-12.652, -4.86, 12.65], [-5.375, 1.625, 12.674], [-5.388, -4.866, 12.648], [-10.972, -1.766, 12.84], [-10.988, -8.248, 12.84], [-3.718, -1.78, 12.838], [-9.115, -4.823, 12.694], [-9.124, -11.28, 12.69], [-9.113, 1.643, 12.698], [-7.255, -1.625, 12.687], [-7.249, -8.089, 12.687], [-7.258, 4.84, 12.68], [-9.261, -0.637, 13.163], [-9.257, -7.102, 13.179], [-2.002, -0.633, 13.184], [-5.356, -7.747, 13.644], [-12.63, -7.771, 13.639], [-5.363, -1.325, 13.661], [-10.68, -3.557, 13.528], [-3.438, 2.893, 13.516], [-3.423, -3.567, 13.544], [-7.87, -3.377, 13.927], [-7.879, -9.835, 13.925], [-7.866, 3.102, 13.927], [-13.749, -5.736, 16.512], [-17.622, -0.734, 16.484], [-14.339, -2.278, 16.62], [-16.544, -7.69, 16.502], [-13.158, -9.207, 16.454], [-17.176, -4.218, 16.476], [-15.968, -11.23, 16.571], [-19.924, -6.267, 16.448], [-18.823, -13.208, 16.42], [-15.497, -14.688, 16.587], [-19.258, -9.702, 16.286], [-18.252, -16.649, 16.38], [-22.094, -11.681, 16.494], [-15.157, -4.466, 19.305], [-11.804, -5.959, 19.29], [-15.727, -0.952, 19.34], [-17.952, -6.454, 19.296], [-14.589, -7.958, 19.292], [-18.491, -2.978, 19.297], [-17.407, -9.93, 19.276], [-14.028, -11.431, 19.306], [-20.174, -11.924, 19.275], [-16.85, -13.397, 19.336], [-20.709, -8.459, 19.262], [-19.589, -15.398, 19.31], [-16.277, -16.89, 19.282], [-13.818, -5.882, 22.01], [-17.728, -0.911, 22.01], [-14.377, -2.402, 22.01], [-16.611, -7.87, 22.01], [-13.26, -9.362, 22.01], [-17.17, -4.39, 22.01], [-16.053, -11.35, 22.01], [-19.962, -6.379, 22.01], [-18.845, -13.338, 22.01], [-15.494, -14.83, 22.01], [-19.404, -9.859, 22.01], [-18.287, -16.818, 22.01], [-22.197, -11.847, 22.01], [-15.122, -4.225, 24.768], [-11.77, -5.716, 24.768], [-15.68, -0.745, 24.768], [-17.914, -6.213, 24.768], [-14.563, -7.704, 24.768], [-18.473, -2.734, 24.768], [-17.356, -9.693, 24.768], [-14.004, -11.184, 24.768], [-20.149, -11.681, 24.768], [-16.797, -13.173, 24.768], [-20.707, -8.202, 24.768], [-19.59, -15.161, 24.768], [-16.239, -16.652, 24.768]]}, "structure_relaxed_by_DFT": {"cell_angstrom": [[-7.261, 6.462, 0.0], [-7.261, -12.925, 0.0], [0.0, 0.0, 30.268]], "elements": ["F", "F", "F", "F", "F", "F", "F", "F", "F", "F", "F", "F", "Li", "Li", "Li", "Li", "Li", "Li", "Y", "Y", "Y", "Y", "Y", "Y", "F", "F", "F", "F", "F", "F", "F", "F", "F", "F", "F", "F", "F", "F", "F", "F", "F", "F", "F", "F", "F", "F", "F", "F", "Li", "Li", "Li", "Li", "Li", "Li", "Y", "Y", "Y", "Y", "Y", "Y", "F", "F", "F", "F", "F", "F", "F", "F", "F", "F", "F", "F", "F", "F", "F", "F", "F", "F", "F", "F", "F", "F", "F", "F", "Li", "Li", "Li", "Li", "Li", "Li", "Y", "Y", "Y", "Y", "Y", "Y", "F", "F", "F", "F", "F", "F", "F", "F", "F", "F", "F", "F", "Tl", "Tl", "Tl", "Tl", "Tl", "Tl", "Tl", "Tl", "Tl", "Tl", "Tl", "Tl", "Tl", "Tl", "Tl", "Tl", "Tl", "Tl", "Tl", "Tl", "Tl", "Tl", "Tl", "Tl", "Tl", "Tl", "Tl", "Tl", "Tl", "Tl", "Tl", "Tl", "Tl", "Tl", "Tl", "Tl", "Tl", "Tl", "Tl", "Tl", "Tl", "Tl", "Tl", "Tl", "Tl", "Tl", "Tl", "Tl", "Tl", "Tl", "Tl", "Tl"], "positions_angstrom": [[-8.459, -5.653, 5.5], [-1.198, 0.809, 5.5], [-8.459, 0.809, 5.5], [-12.896, -5.433, 5.938], [-5.635, 1.029, 5.938], [-5.635, -5.433, 5.938], [-10.982, -1.295, 5.834], [-10.982, -7.757, 5.834], [-3.721, -1.295, 5.834], [-7.106, -8.415, 6.214], [-7.106, 4.51, 6.214], [-7.106, -1.952, 6.214], [-5.363, -7.232, 6.499], [-12.624, -7.232, 6.499], [-5.363, -0.77, 6.499], [-10.995, -4.193, 6.659], [-3.734, 2.269, 6.659], [-3.734, -4.193, 6.659], [-9.093, -0.933, 6.69], [-9.093, -7.395, 6.69], [-1.832, -0.933, 6.69], [-7.234, -4.217, 6.705], [-7.234, -10.68, 6.705], [-7.234, 2.245, 6.705], [-9.295, -3.234, 6.669], [-9.295, -9.696, 6.669], [-2.033, -3.234, 6.669], [-12.498, -3.502, 7.533], [-5.236, 2.961, 7.533], [-5.236, -3.502, 7.533], [-10.359, -5.683, 7.56], [-3.098, 0.779, 7.56], [-10.359, 0.779, 7.56], [-7.612, -6.054, 7.892], [-7.612, -12.516, 7.892], [-7.612, 0.409, 7.892], [-5.026, -7.472, 8.483], [-12.287, -7.472, 8.483], [-5.026, -1.01, 8.483], [-9.491, -1.293, 8.842], [-9.491, -7.755, 8.842], [-2.23, -1.293, 8.842], [-7.491, -3.393, 8.804], [-7.491, -9.855, 8.804], [-7.491, 3.07, 8.804], [-10.683, -3.844, 9.544], [-3.422, 2.619, 9.544], [-3.422, -3.844, 9.544], [-9.077, -2.888, 9.684], [-9.077, -9.35, 9.684], [-1.815, -2.888, 9.684], [-7.261, -6.119, 9.683], [-7.261, -12.582, 9.683], [-7.261, 0.343, 9.683], [-5.446, -9.35, 9.684], [-5.446, 3.574, 9.684], [-5.446, -2.888, 9.684], [-10.892, -6.119, 9.683], [-3.631, 0.343, 9.683], [-3.631, -6.119, 9.683], [-12.916, -5.156, 9.798], [-5.654, 1.309, 9.788], [-5.654, -5.156, 9.793], [-8.855, -5.635, 10.575], [-1.598, 0.829, 10.576], [-8.855, 0.826, 10.585], [-6.849, -7.72, 10.526], [-6.854, 5.207, 10.519], [-6.846, -1.253, 10.529], [-11.313, -1.533, 10.88], [-11.315, -7.992, 10.881], [-4.051, -1.533, 10.881], [-8.713, -2.99, 11.481], [-8.72, -9.451, 11.48], [-8.727, 3.471, 11.486], [-5.967, -9.794, 11.808], [-5.977, 3.138, 11.804], [-5.966, -3.328, 11.806], [-11.116, -5.492, 11.84], [-3.869, 0.964, 11.835], [-3.856, -5.496, 11.841], [-7.069, -12.248, 12.691], [-7.049, 0.675, 12.724], [-7.047, -5.797, 12.695], [-12.641, -4.843, 12.706], [-5.353, 1.666, 12.74], [-5.36, -4.821, 12.723], [-10.954, -1.768, 12.829], [-10.973, -8.224, 12.831], [-3.7, -1.775, 12.834], [-9.109, -4.823, 12.688], [-9.136, -11.279, 12.687], [-9.118, 1.642, 12.705], [-7.244, -1.621, 12.679], [-7.245, -8.089, 12.676], [-7.256, 4.847, 12.669], [-9.256, -0.642, 13.094], [-9.255, -7.102, 13.094], [-2.007, -0.635, 13.091], [-5.338, -7.732, 13.528], [-12.614, -7.709, 13.524], [-5.34, -1.277, 13.542], [-10.676, -3.545, 13.446], [-3.465, 2.914, 13.421], [-3.44, -3.557, 13.452], [-7.84, -3.383, 13.855], [-7.872, -9.841, 13.855], [-7.857, 3.11, 13.864], [-13.84, -5.878, 16.462], [-17.719, -0.886, 16.462], [-14.377, -2.407, 16.624], [-16.64, -7.846, 16.503], [-13.232, -9.357, 16.509], [-17.204, -4.358, 16.52], [-16.065, -11.33, 16.546], [-19.992, -6.399, 16.43], [-18.868, -13.351, 16.429], [-15.545, -14.804, 16.588], [-19.39, -9.838, 16.426], [-18.307, -16.787, 16.453], [-22.195, -11.824, 16.532], [-15.101, -4.363, 19.176], [-11.76, -5.828, 19.141], [-15.692, -0.826, 19.189], [-17.907, -6.328, 19.16], [-14.557, -7.818, 19.148], [-18.454, -2.852, 19.174], [-17.355, -9.809, 19.172], [-13.984, -11.326, 19.162], [-20.124, -11.796, 19.14], [-16.797, -13.252, 19.184], [-20.677, -8.324, 19.15], [-19.546, -15.267, 19.185], [-16.238, -16.769, 19.178], [-13.805, -5.89, 21.728], [-17.715, -0.919, 21.728], [-14.364, -2.41, 21.728], [-16.598, -7.878, 21.728], [-13.247, -9.369, 21.728], [-17.157, -4.398, 21.728], [-16.04, -11.358, 21.728], [-19.95, -6.387, 21.728], [-18.832, -13.346, 21.728], [-15.481, -14.837, 21.728], [-19.391, -9.866, 21.728], [-18.274, -16.826, 21.728], [-22.184, -11.855, 21.728], [-15.109, -4.233, 24.487], [-11.757, -5.724, 24.487], [-15.667, -0.753, 24.487], [-17.902, -6.221, 24.487], [-14.55, -7.712, 24.487], [-18.46, -2.741, 24.487], [-17.343, -9.701, 24.487], [-13.992, -11.192, 24.487], [-20.136, -11.689, 24.487], [-16.784, -13.18, 24.487], [-20.694, -8.209, 24.487], [-19.577, -15.169, 24.487], [-16.226, -16.66, 24.487]]}, "run_times": ["search of a film's placings with PET-MAD (160 atoms): 102 s on 16 vCPUs (AMD EPYC).", "r²SCAN+rVV10 relaxation of a slab, 5 runs (52 to 160 atoms): 56 to 651 s each on 16 vCPUs (AMD EPYC, Intel Xeon).", "r²SCAN+rVV10 levels of a slab (160 atoms): 91 s on 16 vCPUs (AMD EPYC)."]}